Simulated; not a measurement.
{"formula": "La2NiPd3Ga2", "space_group": "P3m1", "property": "surface energy and work function", "of": {"face": "(1 0 -1 0)", "terminations": ["2 Ga, with LaNiPd at 1.26 Å beneath it as cut", "LaPd2, with LaNiPd at 1.26 Å beneath it as cut"]}, "method": {"name": "r²SCAN on a slab", "program": "dft", "known_error": "In our r²SCAN tests, work functions were 0.2 eV too low on average and up to 0.7 (37 faces of 16 crystals), and five elements' mean surface energies within 21% of measurement; compounds' are untested."}, "notes": ["The slab has no spin, so any moment that Ni would take up at the face is left out.", "The surface stress is rough: in our test on one face of a metal, it went from 0.8 to 1.9 N/m with the mesh and the thickness.", "The cut breaks 14.1 La–Ga (3.39 to 3.54 Å), 11.8 Pd–Ga (2.60 to 2.61 Å), 7.1 La–Pd (3.10 to 3.13 Å), 2.4 La–Ni (3.15 Å), 2.4 Ni–Ga (2.55 Å), 2.4 Ni–Pd (2.74 Å) and 2.4 Pd–Pd (2.83 Å) bonds per nm², for the two new faces together.", "The slab's two sides differ, so its energy and stress are their means, and any pair of numbers is in the order of the terminations.", "The slab is bare and stoichiometric. A learned potential (PET-OMat) chose its cut and starting positions, from which r²SCAN relaxed it, with its middle held. A reconstruction may have been missed, and no other thickness was tried."], "values": {"mean_surface_energy_J_per_m2": 1.29, "work_function_eV": [4.13, 3.24], "mean_tensile_surface_stress_averaged_over_directions_N_per_m": 1.3, "outer_atoms_move_out_from_slab_middle_A": [{"Ga": {"least": -0.27, "greatest": -0.15}}, {"La": -0.23, "Pd": -0.15}]}, "structure": {"cell": {"a": 4.367, "c": 9.72}, "sites": [["La", "1a", 0, 0, 0], ["La", "1b", "1/3", "2/3", 0.489], ["Ni", "1a", 0, 0, 0.2942], ["Pd", "1a", 0, 0, 0.6798], ["Pd", "1b", "1/3", "2/3", 0.185], ["Pd", "1b", "1/3", "2/3", 0.8125], ["Ga", "1c", "2/3", "1/3", 0.2562], ["Ga", "1c", "2/3", "1/3", 0.7449]], "relaxed_in": "r²SCAN", "starting_structure": "a calculated one from the Open Quantum Materials Database", "slab": {"atoms": 24, "thickness_A": 11.3, "surface_cell": {"a": 4.37, "b": 9.72, "gamma": 90.0}}}, "ground_state": {"method": "r²SCAN", "program": "dft", "energy_above_hull_meV_per_atom": 46, "magnetic_order": "none"}, "notes_on_the_results": {"notes": ["Another cut of this face gives 1.3 J/m², as the mean of its two sides."]}, "run_times": {"this_property": ["The learned potential PET-OMat, first guess at the structure, which DFT may not use (8 atoms): 13 s on 4 vCPUs (AMD EPYC).", "The learned potential PET-OMat, screening and relaxations of candidate slabs, 3 runs (at most 112 atoms): from 53 s (1 face) to 4.3 min (13 faces) on 16 vCPUs, summing to 6.3 min.", "r²SCAN relaxation in a fixed cell, 6 runs (cell with vacuum): from 20 s (16 atoms, 81 k-points, 5 steps) to 4.7 min (48 atoms, 20 k-points, 5 steps) on 16 vCPUs, summing to 14 min.", "r²SCAN single point, 10 runs: from 11 s (16 atoms, 169 k-points, cell with vacuum) to 2.8 min (48 atoms, 42 k-points, cell with vacuum) on 16 vCPUs, summing to 15 min.", "r²SCAN single point (8 atoms, 1,183 k-points): 66 s on 4 vCPUs (Intel Xeon).", "Together these used 9.5 vCPU-hours.", "These runs were for 6 cuts of its faces together."]}}